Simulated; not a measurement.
{"formula": "La2PdAu3As4", "space_group": "P-4m2", "property": "optical response and colour of a metal", "method": {"name": "r²SCAN", "program": "dft", "known_error": "In our tests on 21 metals, its reflectance near 633 nm missed the measured one by 4 percentage points in the median, but by 19 to 28 in copper, TiN and AuAl₂, and in an earlier test by 38 in VN."}, "notes": ["The spectrum is that of independent particles, without local fields or spin–orbit coupling. The free electrons' damping isn't calculated, but taken as 0.1 eV. The transitions between bands are smeared by 0.1 eV, and their lifetimes, which would smooth peaks and dips, are left out.", "A reflectance is a flat surface's at normal incidence, and the colour is that of its mirror reflection in daylight. They and ε are means over polarisations. The film is free-standing and has that mean ε, and the sunlight is AM1.5G. The sphere is far smaller than the wavelength, and a value for a range is a mean over photon energy.", "r²SCAN puts the filled d bands of Au too high, so any transitions from them begin too low, in a true metal by some tenths of an eV. r²SCAN misplaces the f levels of La, so the transitions from or to them are unreliable.", "The lowest plasmon is taken as the first energy at which ε₁ rises through zero with an ε₂ under 2, or under 5 if that zero is sharp. The strongest peak of energy loss can lie far higher. Over 8 eV ε₁ often grazes zero, so the plasmon can be many eV wide, and another zero could have counted. Its energy hasn't been tested against measurement."], "structure": {"cell": {"a": 4.564, "c": 10.239}, "sites": [["La", "2g", 0, 0.5, 0.2437], ["Pd", "1a", 0, 0, 0], ["Au", "1b", 0.5, 0.5, 0], ["Au", "2g", 0, 0.5, 0.6296], ["As", "1c", 0.5, 0.5, 0.5], ["As", "1d", 0, 0, 0.5], ["As", "2g", 0, 0.5, 0.8732]], "relaxed_in": "r²SCAN", "starting_structure": "a calculated one from the Alexandria database"}, "values": {"unscreened_plasma_energy_of_free_electrons_eV": 3.49, "least_unscreened_plasma_energy_over_polarisations_eV": 1.81, "polarisation_of_plasmon_and_onset": "across c", "lowest_plasmon_eV": 12.72, "interband_onset_eV": null, "reflectance_percent": {"450 nm": 50, "550 nm": 52, "633 nm": 52, "650 nm": 52}, "permittivity_at_633_nm": {"ε1": 1.4, "ε2": 19}, "interband_ε2": {"0.5 eV": 53, "0.75 eV": 39, "1 eV": 22, "1.25 eV": 23, "1.5 eV": 25, "2 eV": 19, "3 eV": 12, "5 eV": 7.5}, "colour_CIELAB": {"L*": 77, "a*": -1, "b*": 2, "C*": 2}, "sunlight_absorbed_by_an_opaque_piece_percent": 45, "daylight_through_a_10_nm_film_percent": 25, "width_of_hyperbolic_range_eV": 0.0, "absorption_of_a_small_sphere_in_water_um2_per_um3": {"400 to 700 nm": 16, "700 to 1350 nm": 5.4}, "mean_interband_ε2_from_800_to_2500_nm": 30}, "ground_state": {"method": "r²SCAN", "program": "dft", "energy_above_hull_meV_per_atom": 125, "magnetic_order": "none"}, "notes_on_the_results": {"notes": ["The free electrons' plasma energy is 3.49 eV (4.1 across c and 1.8 along c). The plasmon is given for light polarised across c, where the crystal conducts best. That polarisation's ε₁ first rises through zero at 1.17 eV, but with an ε₂ of 22 that is too damped to count as a plasmon. The lowest zero that is sharp, or has little loss, is the plasmon at 12.72 eV.", "For light polarised across c, the ε₂ of the transitions between bands is already over 1 at 0.3 eV, the lowest energy that is looked at, so no onset is given. A clear window, in which it stays under 1 just above the plasmon, is looked for only where the plasmon lies under 5 eV.", "The absorption of a small sphere of it in water has no strong, clear peak between 0.5 and 5 eV, but rises to 60 μm² per μm³ by 5 eV. The sphere's plasmon needs ε₁ near −3.5 and a small ε₂.", "From 3.35 eV to 5.29 eV, ε₁ is negative for one polarisation and positive for another, and that is the widest of several such stretches. But to count as hyperbolic it has to be larger in size than ε₂ in both, and no such range is 0.05 eV wide. Within that stretch it comes nearest at 3.72 eV, where ε is −1.2 + 9.6i across c and 1.9 + 9.8i along c."]}, "run_times": {"this_property": ["r²SCAN single point with independent-particle optics (10 atoms, 294 k-points, 147-point k-mesh for the optics, 170 bands, k·p interpolation between the k-points): 3.0 min on 4 vCPUs (Intel Xeon)."]}}